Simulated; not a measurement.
{"formula": "C24H20Cd2Cl2N12O2", "space_group": "P-1", "property": "point defect", "of": {"defect": "H vacancy", "site_is_one_of": [["H", "2i", 0.0725, 0.6155, 0.6378], ["H", "2i", 0.2008, 0.1436, 0.6342], ["H", "2i", 0.2273, 0.7669, 0.4384], ["H", "2i", 0.2877, 0.0451, 0.4328], ["H", "2i", 0.3337, 0.3954, 0.4374], ["H", "2i", 0.3225, 0.6788, 0.2238], ["H", "2i", 0.3391, 0.9539, 0.2453], ["H", "2i", 0.4117, 0.9211, 0.8272], ["H", "2i", 0.4533, 0.3967, 0.5466], ["H", "2i", 0.4504, 0.4442, 0.8919]]}, "method": {"name": "r²SCAN+rVV10 supercell at one k-point, searched from several starting structures in PBEsol, corrected for its size, and set against HSE06's band edges", "program": "VASP 6.6.1, with our DFT code for the band edges and the permittivity, and pydefect 0.10.1 for the correction"}, "notes": ["Only the nearest neighbours are listed, so longer bonds may be left out.", "The remaining notes are on the crystal's structure and ground state.", "r²SCAN makes azides too stable beside N₂. So an azide can seem stable though the real one would release energy by giving off N₂.", "The gap in r²SCAN+rVV10 is typically 20 to 30% too narrow, by our tests."], "caution": "Some of these results are doubtful; see the notes after them.", "values": {"stable_charges": null, "transition_levels": null, "formation_energy_with_fermi_level_at_valence_band_top_eV": null, "formation_energy_with_fermi_level_in_mid_gap_eV": null}, "structure": {"cell": {"a": 8.374, "b": 8.819, "c": 9.984, "alpha": 72.62, "beta": 87.12, "gamma": 82.94}, "sites": [["Cd", "2i", 0.1393, 0.3292, 0.0917], ["C", "2i", 0.0555, 0.9685, 0.8786], ["C", "2i", 0.1062, 0.731, 0.6359], ["C", "2i", 0.1021, 0.926, 0.7481], ["C", "2i", 0.1415, 0.0538, 0.9439], ["C", "2i", 0.1794, 0.0248, 0.6348], ["C", "2i", 0.1929, 0.8181, 0.5228], ["C", "2i", 0.2264, 0.9688, 0.521], ["C", "2i", 0.296, 0.1194, 0.8951], ["C", "2i", 0.4208, 0.0384, 0.8376], ["C", "2i", 0.4277, 0.7407, 0.1886], ["C", "2i", 0.4389, 0.8905, 0.2036], ["C", "2i", 0.4447, 0.3291, 0.8748], ["O", "2i", 0.3423, 0.4299, 0.5203], ["N", "2i", 0.0412, 0.6758, 0.2884], ["N", "2i", 0.0499, 0.6286, 0.1918], ["N", "2i", 0.0588, 0.5845, 0.0891], ["N", "2i", 0.061, 0.7839, 0.7455], ["N", "2i", 0.0817, 0.0824, 0.0614], ["N", "2i", 0.3109, 0.2597, 0.9177], ["H", "2i", 0.0725, 0.6155, 0.6378], ["H", "2i", 0.2008, 0.1436, 0.6342], ["H", "2i", 0.2273, 0.7669, 0.4384], ["H", "2i", 0.2877, 0.0451, 0.4328], ["H", "2i", 0.3337, 0.3954, 0.4374], ["H", "2i", 0.3225, 0.6788, 0.2238], ["H", "2i", 0.3391, 0.9539, 0.2453], ["H", "2i", 0.4117, 0.9211, 0.8272], ["H", "2i", 0.4533, 0.3967, 0.5466], ["H", "2i", 0.4504, 0.4442, 0.8919], ["Cl", "2i", 0.3752, 0.2988, 0.2481]], "relaxed_in": "r²SCAN+rVV10", "starting_structure": "a measured one from the Crystallography Open Database"}, "ground_state": {"method": "r²SCAN+rVV10", "program": "our DFT code", "energy_above_hull_meV_per_atom": 258, "magnetic_order": "none"}, "notes_on_the_results": {"notes": ["By its imaginary polar vibration the perfect crystal would distort at 0 K, and these numbers are for the undistorted form.", "Charges from +3 to −1 were calculated, in a supercell of 124 atoms whose images lie 11.2 Å apart. There, at one mean-value k-point, away from Γ, VASP relaxed ten defect structures with PBEsol, and then, with r²SCAN+rVV10, the best at each charge that the defect held. A relaxation stops, often at its first step in the second functional, once it is predicted to gain under 4 meV more in the first or 8 meV in the second, and that gain is counted. One that runs out of steps may have up to 50 meV left. The size correction (after Kumagai and Oba) uses a static permittivity taken as 4 to 129 by axis. In our DFT code's perturbation theory with r²SCAN a polar vibration is imaginary, at 175i cm⁻¹, so the crystal has no static permittivity of its own, and that vibration is taken as real and very soft. Of the ten sites that H has, only three were calculated.", "In our DFT code's perturbation theory with r²SCAN a polar vibration at Γ is imaginary, at 175i cm⁻¹, so the crystal would distort, unless zero-point motion or heat holds it. The numbers below are for its undistorted form, and may include some of that distortion's gain. Any correction for the cell's size uses a stand-in for its permittivity. So they are printed only as calculated, and, whatever is said below, none counts as a value.", "The band edges are HSE06's, by our DFT code, 2.8 eV apart. Aligned by the mean electrostatic potential, HSE06's valence-band top lies 0.45 eV below r²SCAN+rVV10's, and its conduction-band bottom 0.37 eV above r²SCAN+rVV10's, whose gap is 1.99 eV with the supercell's settings. Unless it is said below, a deep level stays put while those edges move, so its depth changes by that edge's shift.", "The defect's levels aren't settled, since at a charge of +3 and −1 the whole cell rearranged. Started from the same rearrangement, the perfect supercell falls by 0.21 eV in PBEsol, so at the search's rough settings the crystal itself isn't stable.", "The study goes on without counting those runs of the defect, so none of the numbers below is settled. That leaves no calculated state at a charge of +3 and −1, though one there may be stable. It may lie far lower, so any formation energy below may be far too high, and any charge beyond those that were calculated is a guess. Started from the distortion around one of the defect's states, the perfect supercell falls by 0.20 eV in PBEsol, and each state's energy may hold a gain of that kind. As the Fermi level rises through the gap, the defect's charge goes from +1 to 0. (+1/0) isn't settled: at a charge of 0, the search for a trapped electron found only one that has at most a quarter of its orbital on any one atom, and whose depth this method can't give. Such a carrier can still be a small polaron that one atom shares with its neighbours. By r²SCAN or r²SCAN+rVV10, with the self-interaction taken out, most that we examined had over two thirds of their orbital on seven atoms. It isn't known whether the defect can turn negative.", "At a charge of +1, one Cl atom nearby moves 2.3 Å, into the empty site, and then has 1 C at 1.73 Å.", "Formation energy, not settled: 1.02 eV with the Fermi level in mid-gap (−0.38 eV at the valence-band top and 2.24 eV or less at the conduction-band bottom), with a chemical potential, counted from the element at 0 K, of −0.44 eV for H, in equilibrium with elemental C, solid NH₃ from the Materials Project and solid C₃H₆N₆. By these energies the crystal can't form from Cl₂, H₂, N₂ and O₂ at 1000 K and 1 bar (−1.20 eV for Cl, −0.71 eV for H, −1.03 eV for N and −1.10 eV for O), so, of the growths that its competing phases allow, the one that needs the least of those gases is taken, whether or not it is the best. Where the energy is below zero, the defect would form until it had moved the Fermi level. These energies put the crystal 258 meV per atom above its competing phases of other formulas, so it is taken as level with them, which narrows the chemical potentials' range or fixes them.", "At a charge of +3 and −1 at least one starting structure didn't settle, or rearranged the whole cell, and is left out. It didn't settle on every site, so a lower one may have been missed.", "These further numbers aren't settled. At a charge of 0 the search for a trapped electron found one that is bound by 0.94 eV, but only 17% of it lies on its leading atom. The distortion that traps the electron costs 0.60 eV, so that its light would peak at 1.27 eV.", "The remaining notes are on the crystal's structure and ground state.", "Its volume ends 7% smaller than in the measured structure from which it began. The calculation leaves out thermal and zero-point expansion."], "on_the_method": {"known_error": "This sort of defect wasn't checked systematically, but donors' levels deeper than 0.1 eV were 0.4 eV from measured ones on average, and anion vacancies' 0.6 eV; formation energies were 0.5 eV off for Schottky and Frenkel pairs, nearly all in halides, and a like calculation of neutral oxygen vacancies was 0.8 eV off."}}, "run_times": {"this_property": ["Our DFT code, r²SCAN single point, 2 runs (62 atoms): 12 s (18 k-points) and 26 s (72 k-points) on 16 vCPUs (AMD EPYC).", "Our DFT code, r²SCAN single point with band energies, 3 runs (62 atoms): from 20 s (36 k-points, bands at 4 k-points) to 38 s (18 k-points, bands at 70 k-points) on 16 vCPUs (AMD EPYC), summing to 87 s.", "Our DFT code, HSE06 single point with band energies (62 atoms, 18 k-points, bands at 4 k-points): 6.8 min on 32 vCPUs (AMD EPYC).", "Our DFT code, r²SCAN DFPT Γ-point phonons, permittivity and Born charges with their ground state (62 atoms, 24 k-points, further k-points of its own for the field's response): 5.0 min on 16 vCPUs (AMD EPYC).", "pydefect, finite-size charge corrections, 19 runs: 2 to 9 s each on 4 vCPUs, summing to 97 s.", "Its runs, timed or not, include those on the perfect crystal, and any on an element, but not those behind its hull of competing phases."]}}